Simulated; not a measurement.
{"material": "amorphous Ge₅₀S₂₅Se₂₅", "nominal_atomic_percent": {"Ge": 50.0, "S": 25.0, "Se": 25.0}, "how_its_cells_were_made": "A learned potential (a NEP) cooled 6 melts of about 100 atoms (starting temperature 1200 K) at 0.7 K/ps, under 0.3 GPa, and another, PET-MAD, annealed them. VASP, in r²SCAN+rVV10 without spin, then relaxed each glass's atoms and volume at 0 K. The melts were cooled under a load, which was chosen to bring six trial glasses near their measured densities. So fast a quench leaves more disorder than a real glass has, and the composition may really crystallise or unmix.", "cell": "Number 4 of 6. One cell's values scatter about the glass's.", "atoms_in_the_cell": {"Ge": 50, "S": 25, "Se": 25}, "structure": {"method": "A learned potential's quench, last relaxed in r²SCAN+rVV10 by our DFT code.", "cubic_cell_side_angstrom": 13.6, "positions_angstrom": {"Ge": [[6.49, 8.97, 11.67], [0.1, 7.1, 9.0], [11.34, 6.15, 3.34], [5.81, 9.48, 7.96], [4.07, 4.22, 7.48], [3.71, 9.95, 6.69], [12.21, 12.04, 11.71], [9.51, 3.07, 9.49], [7.9, 1.19, 13.47], [1.74, 3.75, 10.01], [1.16, 11.34, 7.1], [4.65, 6.4, 6.22], [12.19, 5.25, 11.92], [7.36, 12.53, 0.55], [5.53, 5.94, 3.86], [12.14, 11.01, 1.58], [2.87, 10.06, 1.68], [8.95, 6.72, 3.04], [12.25, 5.34, 1.14], [5.27, 7.21, 1.68], [11.8, 3.66, 10.04], [2.99, 0.99, 8.22], [2.78, 1.41, 2.58], [12.96, 1.25, 1.13], [0.43, 1.36, 4.71], [13.19, 1.42, 7.12], [8.56, 9.79, 1.98], [12.83, 11.24, 3.9], [10.15, 2.33, 3.31], [9.13, 9.23, 8.25], [7.68, 12.61, 10.51], [9.75, 0.51, 9.2], [12.48, 9.29, 11.4], [1.2, 12.45, 4.82], [2.56, 7.3, 12.75], [0.08, 3.81, 4.22], [4.79, 12.97, 0.25], [2.41, 9.69, 11.26], [12.88, 7.34, 4.91], [0.67, 10.29, 0.62], [7.12, 2.64, 7.29], [5.8, 10.78, 10.13], [3.27, 11.57, 3.59], [9.9, 2.58, 12.82], [12.23, 10.61, 7.12], [12.23, 8.14, 7.15], [6.25, 13.54, 5.88], [4.96, 3.61, 1.35], [7.11, 8.42, 0.5], [6.58, 6.15, 9.8]], "S": [[7.74, 0.57, 7.83], [8.51, 6.59, 0.82], [4.92, 7.48, 10.9], [3.44, 2.27, 0.5], [8.26, 8.65, 3.89], [10.53, 3.62, 1.22], [7.69, 10.37, 7.0], [2.95, 7.77, 6.62], [8.98, 4.16, 11.5], [4.36, 13.1, 7.39], [2.68, 2.6, 6.66], [13.51, 3.4, 8.56], [3.03, 7.78, 1.81], [3.58, 11.2, 10.05], [5.53, 3.16, 8.79], [6.38, 7.19, 7.54], [6.24, 2.24, 5.33], [8.32, 11.91, 2.52], [4.54, 13.28, 2.75], [0.56, 9.4, 9.75], [11.52, 12.73, 0.3], [12.09, 0.88, 3.4], [10.05, 7.53, 7.13], [2.91, 5.34, 9.04], [4.19, 4.2, 3.37]], "Se": [[2.92, 1.77, 10.51], [6.54, 1.01, 11.52], [4.61, 10.44, 0.13], [0.56, 9.16, 3.98], [5.09, 5.51, 13.56], [10.87, 11.16, 5.19], [1.11, 11.65, 12.29], [10.75, 9.13, 1.15], [1.07, 4.8, 12.02], [11.28, 4.13, 4.75], [1.0, 5.65, 5.36], [0.53, 3.96, 1.9], [11.59, 7.2, 10.45], [8.39, 8.05, 10.31], [8.51, 11.29, 12.44], [10.7, 10.82, 9.03], [7.03, 2.46, 1.72], [7.73, 5.07, 4.21], [0.79, 13.41, 8.53], [0.13, 8.1, 13.31], [4.96, 10.27, 4.6], [8.72, 4.34, 7.62], [1.32, 13.4, 1.47], [11.88, 1.74, 11.63], [10.91, 1.17, 7.02]]}}, "density": {"method": "The volume that VASP's r²SCAN+rVV10 gave after the learned potential's quench.", "known_error": "It was about 4% under the measured density in 32 chalcogenide glasses and films.", "g_per_cm3": 4.23}, "thermal_conductivity": {"method": "Calculated by the harmonic theory of Allen and Feldman, in r²SCAN+rVV10 without spin, by our plane-wave PAW DFT code. That relaxed the cell's atoms again at its volume, to 0.003 eV/Å, and found its force constants by perturbation theory, at 300 eV and Γ. They were interpolated to 4×4×4 wavevectors. The long-ranged forces of the Born charges are left out in this cell, where the filled and empty levels at that k-point, which may be a defect's, lie within 0.5 eV, and the levels there are smeared by 0.05 eV. A mode's diffusivity sums its couplings to the others by the heat flux, and we gave that sum's delta function a Gaussian's standard deviation of 0.5 meV, which is four spacings of the lower half of the modes. The modes have Bose–Einstein statistics, and the structure is frozen at every temperature. Anharmonicity, the long free paths of sound waves, any electrons' heat and a film's interfaces are left out.", "known_error": "It usually reads low, and it failed its check on changes. For about 35 chalcogenide glasses and films at room temperature, it gave a median of about 0.75 of the measured value, and 0.6 to 1.15 for eight in ten. Most bulk selenides read about 0.7, as did Ge₂Sb₂Te₅, the best-measured film, while one laboratory's films and two Te-rich glasses mostly read high. It followed the changes among bulk Ge–Ga–Se glasses, but among like tellurides it did worse than assuming none. Other temperatures are unchecked, and many such glasses soften or crystallise below 600 K.", "at_300_k_w_per_m_k": 0.215, "along_x_y_and_z_at_300_k_w_per_m_k": [0.234, 0.215, 0.195], "by_temperature_w_per_m_k": {"100 K": 0.186, "150 K": 0.202, "200 K": 0.209, "250 K": 0.213, "300 K": 0.215, "400 K": 0.217, "500 K": 0.218, "600 K": 0.218}}, "run_times": ["r²SCAN+rVV10 relaxation, perturbation theory and Allen–Feldman sums in our DFT code (100 atoms): 697 s on 16 vCPUs (AMD EPYC)."]}